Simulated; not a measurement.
{"series": "Ions by the loss of Cl from TaClₙ(NH2), in the gas", "what_changes": "the number of Cl ligands, n", "about": "These values are gathered from the members' own records, and the series may have further members that aren't given here. A pair of members is compared in the methods that have both. The methods disagree on it if two put it in opposite orders, each by more than any stated margin, and it's otherwise too close to tell if one is within that margin. Signs are counted likewise. A percentage is null where the mean size is within the margin. Agreement between methods doesn't show that they're right.", "quantities": [{"quantity": "the threshold at 0 K of dissociative attachment, with the electron on what is lost, in eV", "methods_and_checks": ["A threshold is the least energy that an electron has to bring for the parts at rest, with no barrier or resonance calculated, and a negative one means that the step gives out energy. Single points in PySCF, in a triple-zeta basis with diffuse functions (quadruple zeta for CCSD(T)), on ωB97X-D3(BJ) structures, with a shared spin–orbit shift and, unless the value is vertical, zero-point energy. A member may never have been made. Each ion has the lowest form that any start reached. Other isomers weren't searched for, and may lie lower. Thresholds of attachment aren't checked against measurements."], "members": [{"member": "e⁻ + TaCl(NH2) → Ta(NH2) + Cl⁻", "note": "The methods disagree on the spin of TaCl(NH2): the quartet is lower in PBE0-D3(BJ) and r²SCAN-D4, by up to 0.13 eV. The relaxed TaCl(NH2) is taken as the doublet in every method. In ωB97M-V, TaCl(NH2) is a mixture of spins (⟨S²⟩ is 0.95, against 0.75 for a pure doublet), and no energy is corrected for that. Its own record has more doubts.", "ωB97M-V": 1.43, "PBE0-D3(BJ)": 1.48, "r²SCAN-D4": 1.54, "B2GP-PLYP-D3(BJ)": 1.52, "CCSD(T)": 1.43}, {"member": "e⁻ + TaCl2(NH2) → TaCl(NH2) + Cl⁻", "note": "The methods disagree on the spin of TaCl2(NH2): the triplet is lower in PBE0-D3(BJ), by up to 0.06 eV. The relaxed TaCl2(NH2) is taken as the singlet in every method. The methods disagree on the spin of TaCl(NH2): the quartet is lower in PBE0-D3(BJ) and r²SCAN-D4, by up to 0.13 eV. The relaxed TaCl(NH2) is taken as the doublet in every method. Its own record has more doubts.", "ωB97M-V": 1.31, "PBE0-D3(BJ)": 1.43, "r²SCAN-D4": 1.47, "B2GP-PLYP-D3(BJ)": 1.45, "CCSD(T)": 1.31}, {"member": "e⁻ + TaCl3(NH2) → TaCl2(NH2) + Cl⁻", "note": "The methods disagree on the spin of TaCl2(NH2): the triplet is lower in PBE0-D3(BJ), by up to 0.06 eV. The relaxed TaCl2(NH2) is taken as the singlet in every method. In ωB97M-V, TaCl2(NH2) is a mixture of spins (⟨S²⟩ is 0.53, against 0.00 for a pure singlet), and no energy is corrected for that.", "ωB97M-V": 0.82, "PBE0-D3(BJ)": 0.99, "r²SCAN-D4": 0.94, "B2GP-PLYP-D3(BJ)": 0.98, "CCSD(T)": 0.88}, {"member": "e⁻ + TaCl4(NH2) → TaCl3(NH2) + Cl⁻", "ωB97M-V": 0.25, "PBE0-D3(BJ)": 0.38, "r²SCAN-D4": 0.49, "B2GP-PLYP-D3(BJ)": 0.51, "CCSD(T)": 0.41}], "agreement": {"margin": 0.05, "all methods": {"on_each_member's_sign": {"agree": 4, "disagree": 0}, "on_each_pair's_order": {"agree": 5, "disagree": 0, "too_close_to_tell": 1}}, "PBE0-D3(BJ) against ωB97M-V": {"on_each_member's_sign": {"agree": 4, "disagree": 0}, "on_each_pair's_order": {"agree": 5, "disagree": 0, "too_close_to_tell": 1}, "mean_difference": 0.117, "mean_absolute_difference_as_percent_of_the_mean_size": 12.3, "mean_absolute_difference_in_changes_between_members_as_percent_of_their_mean_size": 9.2}, "r²SCAN-D4 against ωB97M-V": {"on_each_member's_sign": {"agree": 4, "disagree": 0}, "on_each_pair's_order": {"agree": 6, "disagree": 0}, "mean_difference": 0.158, "mean_absolute_difference_as_percent_of_the_mean_size": 16.5, "mean_absolute_difference_in_changes_between_members_as_percent_of_their_mean_size": 10.7}, "B2GP-PLYP-D3(BJ) against ωB97M-V": {"on_each_member's_sign": {"agree": 4, "disagree": 0}, "on_each_pair's_order": {"agree": 6, "disagree": 0}, "mean_difference": 0.163, "mean_absolute_difference_as_percent_of_the_mean_size": 17.1, "mean_absolute_difference_in_changes_between_members_as_percent_of_their_mean_size": 13.2}, "CCSD(T) against ωB97M-V": {"on_each_member's_sign": {"agree": 4, "disagree": 0}, "on_each_pair's_order": {"agree": 6, "disagree": 0}, "mean_difference": 0.055, "mean_absolute_difference_as_percent_of_the_mean_size": 5.8, "mean_absolute_difference_in_changes_between_members_as_percent_of_their_mean_size": 13.4}}}, {"quantity": "the threshold at 0 K of dissociative ionisation, in eV", "methods_and_checks": ["A threshold is the least energy that an electron has to bring for the parts at rest, with no barrier or resonance calculated, and a negative one means that the step gives out energy. Single points in PySCF, in a triple-zeta basis with diffuse functions (quadruple zeta for CCSD(T)), on ωB97X-D3(BJ) structures, with a shared spin–orbit shift and, unless the value is vertical, zero-point energy. A member may never have been made. Each ion has the lowest form that any start reached. Other isomers weren't searched for, and may lie lower. The check that follows covers only the members that are marked as within it. On 16 measured thresholds of dissociative ionisation (of halomethanes, three hydrides and three carbonyls), ωB97M-V is off by a mean of 0.25 eV (2.1%), which passes the limit of 3% that was set beforehand, as do its trends."], "members": [{"member": "e⁻ + TaCl(NH2) → Ta(NH2)⁺ + Cl + 2 e⁻", "note": "The methods disagree on the spin of TaCl(NH2): the quartet is lower in PBE0-D3(BJ) and r²SCAN-D4, by up to 0.13 eV. The relaxed TaCl(NH2) is taken as the doublet in every method. In ωB97M-V, TaCl(NH2) is a mixture of spins (⟨S²⟩ is 0.95, against 0.75 for a pure doublet), and no energy is corrected for that. Its own record has more doubts.", "ωB97M-V": 12.02, "PBE0-D3(BJ)": 11.76, "r²SCAN-D4": 11.89, "B2GP-PLYP-D3(BJ)": 11.91, "CCSD(T)": 11.95}, {"member": "e⁻ + TaCl2(NH2) → TaCl(NH2)⁺ + Cl + 2 e⁻", "note": "The methods disagree on the spin of TaCl2(NH2): the triplet is lower in PBE0-D3(BJ), by up to 0.06 eV. The relaxed TaCl2(NH2) is taken as the singlet in every method. In ωB97M-V, TaCl2(NH2) is a mixture of spins (⟨S²⟩ is 0.53, against 0.00 for a pure singlet), and no energy is corrected for that. Its own record has more doubts.", "ωB97M-V": 12.12, "PBE0-D3(BJ)": 11.96, "r²SCAN-D4": 12.06, "B2GP-PLYP-D3(BJ)": 12.03, "CCSD(T)": 12.05}, {"member": "e⁻ + TaCl3(NH2) → TaCl2(NH2)⁺ + Cl + 2 e⁻", "ωB97M-V": 11.41, "PBE0-D3(BJ)": 11.37, "r²SCAN-D4": 11.34, "B2GP-PLYP-D3(BJ)": 11.34, "CCSD(T)": 11.31}, {"member": "e⁻ + TaCl4(NH2) → TaCl3(NH2)⁺ + Cl + 2 e⁻", "ωB97M-V": 10.64, "PBE0-D3(BJ)": 10.6, "r²SCAN-D4": 10.64, "B2GP-PLYP-D3(BJ)": 10.62, "CCSD(T)": 10.64}], "agreement": {"margin": 0.05, "all methods": {"on_each_member's_sign": {"agree": 4, "disagree": 0}, "on_each_pair's_order": {"agree": 6, "disagree": 0}}, "PBE0-D3(BJ) against ωB97M-V": {"on_each_member's_sign": {"agree": 4, "disagree": 0}, "on_each_pair's_order": {"agree": 6, "disagree": 0}, "mean_difference": -0.125, "mean_absolute_difference_as_percent_of_the_mean_size": 1.1, "mean_absolute_difference_in_changes_between_members_as_percent_of_their_mean_size": 15.4}, "r²SCAN-D4 against ωB97M-V": {"on_each_member's_sign": {"agree": 4, "disagree": 0}, "on_each_pair's_order": {"agree": 6, "disagree": 0}, "mean_difference": -0.065, "mean_absolute_difference_as_percent_of_the_mean_size": 0.6, "mean_absolute_difference_in_changes_between_members_as_percent_of_their_mean_size": 7.9}, "B2GP-PLYP-D3(BJ) against ωB97M-V": {"on_each_member's_sign": {"agree": 4, "disagree": 0}, "on_each_pair's_order": {"agree": 6, "disagree": 0}, "mean_difference": -0.0725, "mean_absolute_difference_as_percent_of_the_mean_size": 0.6, "mean_absolute_difference_in_changes_between_members_as_percent_of_their_mean_size": 5.7}, "CCSD(T) against ωB97M-V": {"on_each_member's_sign": {"agree": 4, "disagree": 0}, "on_each_pair's_order": {"agree": 6, "disagree": 0}, "mean_difference": -0.06, "mean_absolute_difference_as_percent_of_the_mean_size": 0.5, "mean_absolute_difference_in_changes_between_members_as_percent_of_their_mean_size": 5.9}}}, {"quantity": "the threshold at 0 K of dissociative attachment, with the electron on what remains, in eV", "methods_and_checks": ["A threshold is the least energy that an electron has to bring for the parts at rest, with no barrier or resonance calculated, and a negative one means that the step gives out energy. Single points in PySCF, in a triple-zeta basis with diffuse functions (quadruple zeta for CCSD(T)), on ωB97X-D3(BJ) structures, with a shared spin–orbit shift and, unless the value is vertical, zero-point energy. A member may never have been made. Each ion has the lowest form that any start reached. Other isomers weren't searched for, and may lie lower. Thresholds of attachment aren't checked against measurements."], "members": [{"member": "e⁻ + TaCl(NH2) → Ta(NH2)⁻ + Cl", "note": "The methods disagree on the spin of TaCl(NH2): the quartet is lower in PBE0-D3(BJ) and r²SCAN-D4, by up to 0.13 eV. The relaxed TaCl(NH2) is taken as the doublet in every method. In ωB97M-V, TaCl(NH2) is a mixture of spins (⟨S²⟩ is 0.95, against 0.75 for a pure doublet), and no energy is corrected for that.", "ωB97M-V": 4.86, "PBE0-D3(BJ)": 4.72, "r²SCAN-D4": 4.89, "B2GP-PLYP-D3(BJ)": 4.89, "CCSD(T)": 4.65}, {"member": "e⁻ + TaCl2(NH2) → TaCl(NH2)⁻ + Cl", "note": "The methods disagree on the spin of TaCl2(NH2): the triplet is lower in PBE0-D3(BJ), by up to 0.06 eV. The relaxed TaCl2(NH2) is taken as the singlet in every method. The methods disagree on the spin of TaCl(NH2)⁻: the singlet is lower in r²SCAN-D4, by up to 0.06 eV. The relaxed TaCl(NH2)⁻ is taken as the triplet in every method. Its own record has more doubts.", "ωB97M-V": 4.02, "PBE0-D3(BJ)": 4.13, "r²SCAN-D4": 4.41, "B2GP-PLYP-D3(BJ)": 4.06, "CCSD(T)": 3.86}, {"member": "e⁻ + TaCl3(NH2) → TaCl2(NH2)⁻ + Cl", "note": "The methods disagree on the spin of TaCl2(NH2)⁻: the quartet is lower in PBE0-D3(BJ) and r²SCAN-D4, by up to 0.06 eV. The relaxed TaCl2(NH2)⁻ is taken as the doublet in every method.", "ωB97M-V": 3.58, "PBE0-D3(BJ)": 3.7, "r²SCAN-D4": 3.78, "B2GP-PLYP-D3(BJ)": 3.58, "CCSD(T)": 3.38}, {"member": "e⁻ + TaCl4(NH2) → TaCl3(NH2)⁻ + Cl", "note": "In ωB97M-V, TaCl3(NH2)⁻ is a mixture of spins (⟨S²⟩ is 0.31, against 0.00 for a pure singlet), and no energy is corrected for that.", "ωB97M-V": 2.4, "PBE0-D3(BJ)": 2.69, "r²SCAN-D4": 2.79, "B2GP-PLYP-D3(BJ)": 2.7, "CCSD(T)": 2.44}], "agreement": {"margin": 0.05, "all methods": {"on_each_member's_sign": {"agree": 4, "disagree": 0}, "on_each_pair's_order": {"agree": 6, "disagree": 0}}, "PBE0-D3(BJ) against ωB97M-V": {"on_each_member's_sign": {"agree": 4, "disagree": 0}, "on_each_pair's_order": {"agree": 6, "disagree": 0}, "mean_difference": 0.095, "mean_absolute_difference_as_percent_of_the_mean_size": 4.4, "mean_absolute_difference_in_changes_between_members_as_percent_of_their_mean_size": 16.6}, "r²SCAN-D4 against ωB97M-V": {"on_each_member's_sign": {"agree": 4, "disagree": 0}, "on_each_pair's_order": {"agree": 6, "disagree": 0}, "mean_difference": 0.252, "mean_absolute_difference_as_percent_of_the_mean_size": 6.8, "mean_absolute_difference_in_changes_between_members_as_percent_of_their_mean_size": 16.2}, "B2GP-PLYP-D3(BJ) against ωB97M-V": {"on_each_member's_sign": {"agree": 4, "disagree": 0}, "on_each_pair's_order": {"agree": 6, "disagree": 0}, "mean_difference": 0.0925, "mean_absolute_difference_as_percent_of_the_mean_size": 2.5, "mean_absolute_difference_in_changes_between_members_as_percent_of_their_mean_size": 11.6}, "CCSD(T) against ωB97M-V": {"on_each_member's_sign": {"agree": 4, "disagree": 0}, "on_each_pair's_order": {"agree": 6, "disagree": 0}, "mean_difference": -0.132, "mean_absolute_difference_as_percent_of_the_mean_size": 4.1, "mean_absolute_difference_in_changes_between_members_as_percent_of_their_mean_size": 10.1}}}]}